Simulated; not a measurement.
{"formula": "BaIrTeO6", "space_group": "P312", "property": "Mössbauer parameters", "of": {"nucleus": "193Ir"}, "method": {"name": "r²SCAN", "program": "dft", "known_error": "These runs use the DFT code's usual PAW data, as the ground state did."}, "notes": ["The hyperfine field rests on the calculated magnetic order, leaves out its orbital and dipolar parts, which can be as large, and isn't given as a value. It has hardly been tested at this nucleus, and may be several times off.", "Spin–orbit coupling is left out, which can move the gradients at and beside Ir and Te. In our tests it moved some heavy elements' by next to nothing, and Bi's in Bi₂Se₃ by over half.", "The gradients are those of the magnetic state, whose order, uneven filling of the orbitals or slight distortion can give a site a gradient or an asymmetry that the structure's symmetry forbids.", "The gradient at Ir depends on how its open d shell is filled, which spin–orbit coupling, left out here, can change. In our tests on four salts of Fe with nearly degenerate d orbitals, the splittings were mostly 1.6 to 3 times too large.", "The remaining notes are on the crystal's structure and ground state.", "The magnetic orders were compared without spin–orbit coupling, which is strong on Ir, and can change which is lowest.", "r²SCAN can choose the wrong magnetic order, or give one to a crystal that really has none."], "caution": "The crystal's structure or ground state is in some doubt; see the notes after the results.", "values": {"sites": {"Ir": {"isomer_shift_mm_per_s": -0.99, "quadrupole_splitting_mm_per_s": -4.93, "Vzz_1e21_V_per_m2": -31.0, "asymmetry": 0.44, "Vzz_axis": "at 81° to its shortest bond (to O)", "contact_hyperfine_field_T": null}}}, "structure": {"cell": {"a": 5.282, "c": 5.788}, "sites": [["Ba", "1a", 0, 0, 0], ["Ir", "1d", "1/3", "2/3", 0.5], ["Te", "1f", "2/3", "1/3", 0.5], ["O", "6l", 0.3815, 0.0069, 0.6884]], "relaxed_in": "r²SCAN", "starting_structure": "a calculated one from the Alexandria database"}, "ground_state": {"method": "r²SCAN", "program": "dft", "energy_above_hull_meV_per_atom": 25, "magnetic_order": "ferromagnetic", "kind_of_order_is_decided_in_this_method": false}, "notes_on_the_results": {"notes": ["The parameters are for atoms at rest. Velocities are for the γ ray of 73 keV. The splitting has the sign of eQVzz, for the ground level's tabulated quadrupole moment Q of +751 mb (Stone, IAEA, INDC(NDS)-0833, 2021).", "At Ir the calculation gives a contact hyperfine field of −40.7 T, counted as positive along the crystal's net spin moment.", "By Löwdin's projections in the DFT code, Ir's d orbitals hold 6.98 electrons, and dxy + dx²−y² − (dxz + dyz)/2 − dz² is −0.54, with z along the axis of Vzz. These counts move charge from anions to cations, so they compare only between sites with like neighbours, and to about 0.03 electron. A positive imbalance makes Vzz more positive, but uneven p orbitals, which aren't counted, often outweigh it.", "The isomer shift is against Ir metal, from the density at the nucleus by a straight line that is fitted to the measured shifts of 7 sites. So few sites make the known error itself unsure, and five of them are complex ions, which we calculated in salts of our own choice.", "The remaining notes are on the crystal's structure and ground state.", "The magnetic order is undecided, since an order that lay near or below parallel spins in rougher runs has no final run on this structure.", "A distortion to a lower symmetry strains the crystal by up to 0.9% and shifts atoms by up to 0.07 Å, which is averaged out in the structure that is given.", "Without a U, the gap in r²SCAN of a compound with moments on an open d shell can be several times too narrow.", "We don't give the band gap with spin–orbit coupling, which is in doubt."]}, "run_times": {"this_property": ["r²SCAN single point with electric field gradients (36 atoms, 75 k-points, spin-polarised): 2.3 min on 16 vCPUs (Intel Xeon).", "r²SCAN single point (36 atoms, 75 k-points, spin-polarised): 1.9 min on 16 vCPUs (AMD EPYC).", "Together these used 66 vCPU-minutes."]}}